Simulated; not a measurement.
{"formula": "Ti3GeO", "space_group": "Cmcm", "property": "electron–phonon coupling and superconductivity", "method": {"name": "Harmonic phonons and their coupling to the electrons by linear response in r²SCAN, without spin–orbit coupling, and then the isotropic Eliashberg equations, with an assumed μ* of 0.13, the conventional value (arXiv:cond-mat/9604124), which we take at the phonons' root mean square energy", "program": "dft", "known_error": "In our tests on 39 superconductors it gave 0.3 to 5.5 times the measured transition temperature, and typically 1.3 times, on 20 its λ was typically 1.5 times the value inferred from experiment, and a few metals that hardly superconduct, or don't, got transitions of up to 12 K."}, "notes": ["The mesh of phonons stands for a supercell 13 Å wide. The electrons' smearing of 0.4 eV, with which the phonons were calculated, can hide a weak charge-density wave. For the sums over the Fermi surface, the phonons and their coupling were interpolated onto a much denser mesh.", "Our own script gets the gap at 0 K, which is Δ and not 2Δ, from the isotropic transition by Mitrović's fit, the coherence length from that gap, and the penetration depth from λ and the plasma energy, as means over directions for a crystal without defects."], "values": {"electron_phonon_coupling_lambda": 0.45, "lambda_by_the_element_that_moves": {"Ti": 0.28, "Ge": 0.1, "O": 0.07}, "three_lowest_branches_share_of_lambda_percent": 17, "most_strongly_coupled_share_of_the_zone_that_gives_half_of_lambda_percent": 18, "superconducting_temperature_K": 0.99, "superconducting_temperature_at_other_mu_star_K": {"0.10": 2.0, "0.16": 0.41}, "superconducting_temperature_anisotropic_K": 1.2, "superconducting_temperature_by_mcmillans_formula_K": 1.2, "superconducting_temperature_by_allen_and_dynes_formula_K": 1.2, "superconducting_gap_meV": 0.15, "gap_spread_percent": 72, "london_penetration_depth_nm": 81, "coherence_length_nm": 290, "sommerfeld_coefficient_with_phonon_enhancement_mJ_per_K2_per_mol_of_formula_units": 8.2, "states_of_both_spins_at_fermi_level_per_eV_per_atom": 0.48, "plasma_energy_eV": 2.9, "root_mean_square_fermi_speed_1e6_m_per_s": 0.3, "coupling_weighted_logarithmic_mean_phonon_energy_meV": 26, "coupling_weighted_root_mean_square_phonon_energy_meV": 33, "lambda_times_mean_square_phonon_energy_meV2": 480, "phonon_energy_below_which_half_of_lambda_lies_meV": 28, "highest_phonon_energy_meV": 64}, "structure": {"cell": {"a": 3.224, "b": 10.338, "c": 7.989}, "sites": [["Ti", "4c", 0, 0.0493, 0.25], ["Ti", "8f", 0, 0.3651, 0.0506], ["Ge", "4c", 0, 0.7433, 0.25], ["O", "4a", 0, 0, 0]], "relaxed_in": "r²SCAN", "starting_structure": "a guess, made by putting other elements into another crystal's structure, and relaxing or resizing it with learned potentials"}, "ground_state": {"method": "r²SCAN", "program": "dft", "energy_above_hull_meV_per_atom": 6, "magnetic_order": "none"}, "notes_on_the_results": {"notes": ["The anisotropic transition temperature is from equations that let the gap vary over the Fermi surface, and follow the density of states away from the Fermi level. At a quarter of that temperature, the middle 90% of the states at the Fermi level have gaps of 0.10 to 0.23 meV, a spread of 72% of their mean.", "With an eighth of the points on the mesh for the Fermi surface, λ comes out within 1%, and the transition within 0.1 K. The density of states on the mesh for the Fermi surface is 7% above the converged one, so λ is probably about as much too high. The figure that is given for the states at the Fermi level is the converged one, and not the mesh's. There were 2 runs, in which the phonons' mesh, the k-points and the Fermi surface's mesh stood for supercells of the following widths. At 13, 38 and 100 Å, the Fermi surface wasn't well resolved, and λ was 0.45. The run at 13, 38 and 151 Å gave this result. The phonons' own mesh wasn't refined. At q = (0, 0, 0.5), q = (0, 1, 0.5) and q = (0.5, 0.5, 0) in the reciprocal axes of the cell that is given, where a distortion would double the primitive cell, the phonons are merely interpolated, so an instability there could be missed."]}, "run_times": {"this_property": ["r²SCAN single point, 2 runs (10 atoms): 7 s (80 k-points) and 16 s (750 k-points) on 4 vCPUs (AMD EPYC).", "r²SCAN relaxation (10 atoms, 288 k-points, 3 steps): 5 s on 16 vCPUs (AMD EPYC).", "r²SCAN DFPT electron–phonon coupling with its ground state, Boltzmann resistivity and Eliashberg equations, 2 runs (10 atoms, 324 k-points, 12-point q-mesh): 4.9 h (20,736-point fine k- and q-mesh) and 5.8 h (6,144-point fine k- and q-mesh) on 60 vCPUs (Intel Xeon).", "Together these used 640 vCPU-hours."]}}